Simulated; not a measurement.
{"formula": "RhPt2Cu", "space_group": "P4/mmm", "property": "magnetic ordering temperature, exchange couplings and magnons", "method": {"name": "r²SCAN linear response, with a classical Monte Carlo", "program": "The DFT code and UppASD 6.0.2"}, "notes": ["The spins are turned slightly, with all the electrons free to relax, and the energy is mapped on E = −Σ J e·e over pairs of unit vectors, so a positive J favours parallel spins.", "The Curie–Weiss temperature is much rougher than an ordering temperature, and can have the wrong sign where couplings compete.", "A coupling's neighbours are the number of such pairs that an atom of its first site has, on average.", "The values leave out spin–orbit coupling.", "The remaining notes are on the crystal's structure and ground state.", "The magnetic orders were compared without spin–orbit coupling, which is strong on Rh, and can change which is lowest.", "r²SCAN can give a metal moments that are too large, or that the real one lacks, and can choose the wrong order."], "caution": "Some of these results are doubtful; see the notes after them.", "structure": {"cell": {"a": 2.741, "c": 7.498}, "sites": [["Rh", "1a", 0, 0, 0], ["Pt", "2h", 0.5, 0.5, 0.2591], ["Cu", "1b", 0, 0, 0.5]], "relaxed_in": "r²SCAN", "starting_structure": "a calculated one from the Alexandria database"}, "values": {"curie_temperature_K": 489, "mean_field_temperature_K": 688, "curie_weiss_temperature_K": 590, "model_keeps_the_order": true, "magnon_bandwidth_meV": 898, "mean_spins_with_what_they_induce_μB": {"Rh": 1.11, "Pt": 0.34}, "chief_couplings": [{"pair": "Rh–Rh", "distance_Å": 2.74, "neighbours": 4, "J_meV": 18.5}, {"pair": "Rh–Rh", "distance_Å": 3.88, "neighbours": 4, "J_meV": 1.3}, {"pair": "Rh–Rh", "distance_Å": 7.5, "neighbours": 2, "J_meV": 3.2}, {"pair": "Pt–Pt", "distance_Å": 2.74, "neighbours": 4, "J_meV": 6.2}, {"pair": "Pt–Pt", "distance_Å": 3.61, "neighbours": 1, "J_meV": 0.9}, {"pair": "Pt–Pt", "distance_Å": 3.88, "neighbours": 1, "J_meV": -1.9}, {"pair": "Pt–Pt", "distance_Å": 3.88, "neighbours": 4, "J_meV": -0.8}, {"pair": "Pt–Pt", "distance_Å": 5.49, "neighbours": 4, "J_meV": -1.2}, {"pair": "Pt–Pt", "distance_Å": 5.49, "neighbours": 4, "J_meV": 1.2}, {"pair": "Rh–Pt", "distance_Å": 2.74, "neighbours": 8, "J_meV": 17.5}, {"pair": "Rh–Pt", "distance_Å": 4.75, "neighbours": 16, "J_meV": 2.6}]}, "ground_state": {"method": "r²SCAN", "program": "dft", "energy_above_hull_meV_per_atom": 22, "magnetic_order": "ferromagnetic"}, "notes_on_the_results": {"notes": ["In this calculation it is a metal.", "All of one atom's couplings add up to: Rh +248, Pt +121 meV. The model fades them out between 12 and 24 Å, and each sum is of the faded ones, though the chief couplings are given whole.", "In the model this order is stable against every small turn, so no spiral, canting or other order lies lower.", "Moments this small change their size as they turn, which the model leaves out, so the temperatures may be wrong by a factor of two or more.", "The magnons are from linear spin-wave theory without anisotropy, and the stiffness D of ħω = Dq² is 554 meV Å², the geometric mean of three principal values that run from 460 to 800. That is an exchange stiffness A of 7.1 pJ/m. But the long waves depend too much on distant couplings for that to be given as a value. The higher magnons would be broadened by the electrons' spin flips. The model holds these small moments at a fixed size, so its magnons may be far off.", "The response is on a k-mesh of 1,600 points, with a smearing of 0.1 eV.", "A metal's distant couplings converge slowly. In our test on 142 metals of up to 16 atoms, by the force theorem, a k-mesh 1.5 times as fine, with the couplings faded out by 36 Å, changed the mean-field temperature by a median 1%. It changed those stiffnesses and magnon speeds that we would give as values by a median 3%, and one in ten by over 14%, and it reversed the order's stability against small turns in 9 of the metals.", "The remaining notes are on the crystal's structure and ground state.", "The crystal lies 22 meV per atom above another structure of this formula, one from Alexandria in space group Cmmm."]}, "run_times": {"this_property": ["r²SCAN single point (4 atoms, 256 k-points, spin-polarised, light settings): 8 s on 4 vCPUs (Intel Xeon).", "r²SCAN single point with exchange couplings (4 atoms, 1,600 k-points, spin-polarised): 19 min on 4 vCPUs (Intel Xeon).", "UppASD, classical Heisenberg Monte Carlo temperature scan with the model's ground state and spin waves (3 spins and 4,639 couplings per cell, supercells of some thousands of spins): 10 min on 4 vCPUs (Intel Xeon).", "Together these used 1.9 vCPU-hours."]}}